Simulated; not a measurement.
{"series": "O going under Rh(100)", "what_changes": "the coverage", "about": "These values are gathered from the members' own records, and the series may have further members that aren't given here. A pair of members is compared in the methods that have both. The methods disagree on it if two put it in opposite orders, each by more than any stated margin, and it's otherwise too close to tell if one is within that margin. Signs are counted likewise. A percentage is null where the mean size is within the margin. Agreement between methods doesn't show that they're right.", "quantities": [{"quantity": "the shallow state's energy over that on the face, in eV", "methods_and_checks": ["Plane-wave PAW DFT in VASP 6.6.1, with its usual datasets at 450 eV. rev-vdW-DF2 made the structures, from the proposals of the learned potential PET-MAD. RPBE, BEEF-vdW and r²SCAN+rVV10 are single points on those, with all lengths scaled to each one's own lattice. The face is an ideal one, in a small cell with no other defect, and energies are electronic unless they say otherwise. The shallow zone is the first 2 to 3 Å under the face, and the deep one the next as many. The values are for one atom going under, while any others stay on the face. Our check against measurements, mostly quoted ones, had only lone atoms in pure metals, with no halogen and only two on a lattice site. It added the interstitials' zero-point energies. For the deepest H's energy against the enthalpy of solution in the bulk, in 14 cases (H), rev-vdW-DF2 was off by a mean 0.11 eV (24% of their mean size), and by 21% in the changes between them, which met our mark. The first figure is 42% in RPBE, 52% in BEEF-vdW and 23% in r²SCAN+rVV10. For the face's state against the deepest, beside the enthalpy of segregation, in 15 cases (C, S, Si and H), rev-vdW-DF2 was off by a mean 0.29 eV (23% of their mean size), and by 56% in the changes between them, which missed our mark. The first figure is 25% in RPBE, 25% in BEEF-vdW and 30% in r²SCAN+rVV10. Those on a lattice site were off by 0.70 eV (50%) and 0.75 eV (79%), against measurements that we had marked beforehand as weak. For the barriers against measured ones, most of which are of diffusion in the bulk and were set beside the inner hop's, in 15 cases (C, H, N and O), rev-vdW-DF2 was off by a mean 0.24 eV (18% of their mean size), and by 34% in the changes between them, which missed our mark. The first figure is 17% in RPBE, 19% in BEEF-vdW and 19% in r²SCAN+rVV10."], "members": [{"member": "1.7 on each nm²", "rev-vdW-DF2": 2.39, "RPBE": 2.34, "BEEF-vdW": 2.2, "r²SCAN+rVV10": 2.44}, {"member": "10.4 on each nm²", "note": "The layer has rebuilt the face, with one of the film's atoms 1.4 Å off its clean site. The film's sites are counted from that form, and other such forms may be lower.", "rev-vdW-DF2": 0.8, "RPBE": 0.87, "BEEF-vdW": 0.68, "r²SCAN+rVV10": 0.76}], "agreement": {"margin": 0.05, "all methods": {"on_each_member's_sign": {"agree": 2, "disagree": 0}, "on_each_pair's_order": {"agree": 1, "disagree": 0}}, "RPBE against rev-vdW-DF2": {"on_each_member's_sign": {"agree": 2, "disagree": 0}, "on_each_pair's_order": {"agree": 1, "disagree": 0}, "mean_difference": 0.01, "mean_absolute_difference_as_percent_of_the_mean_size": 3.8, "mean_absolute_difference_in_changes_between_members_as_percent_of_their_mean_size": 7.5}, "BEEF-vdW against rev-vdW-DF2": {"on_each_member's_sign": {"agree": 2, "disagree": 0}, "on_each_pair's_order": {"agree": 1, "disagree": 0}, "mean_difference": -0.155, "mean_absolute_difference_as_percent_of_the_mean_size": 9.7, "mean_absolute_difference_in_changes_between_members_as_percent_of_their_mean_size": 4.4}, "r²SCAN+rVV10 against rev-vdW-DF2": {"on_each_member's_sign": {"agree": 2, "disagree": 0}, "on_each_pair's_order": {"agree": 1, "disagree": 0}, "mean_difference": 0.005, "mean_absolute_difference_as_percent_of_the_mean_size": 2.8, "mean_absolute_difference_in_changes_between_members_as_percent_of_their_mean_size": 5.7}}}, {"quantity": "the deep state's energy over that on the face, in eV", "methods_and_checks": ["Plane-wave PAW DFT in VASP 6.6.1, with its usual datasets at 450 eV. rev-vdW-DF2 made the structures, from the proposals of the learned potential PET-MAD. RPBE, BEEF-vdW and r²SCAN+rVV10 are single points on those, with all lengths scaled to each one's own lattice. The face is an ideal one, in a small cell with no other defect, and energies are electronic unless they say otherwise. The shallow zone is the first 2 to 3 Å under the face, and the deep one the next as many. The values are for one atom going under, while any others stay on the face. Our check against measurements, mostly quoted ones, had only lone atoms in pure metals, with no halogen and only two on a lattice site. It added the interstitials' zero-point energies. For the deepest H's energy against the enthalpy of solution in the bulk, in 14 cases (H), rev-vdW-DF2 was off by a mean 0.11 eV (24% of their mean size), and by 21% in the changes between them, which met our mark. The first figure is 42% in RPBE, 52% in BEEF-vdW and 23% in r²SCAN+rVV10. For the face's state against the deepest, beside the enthalpy of segregation, in 15 cases (C, S, Si and H), rev-vdW-DF2 was off by a mean 0.29 eV (23% of their mean size), and by 56% in the changes between them, which missed our mark. The first figure is 25% in RPBE, 25% in BEEF-vdW and 30% in r²SCAN+rVV10. Those on a lattice site were off by 0.70 eV (50%) and 0.75 eV (79%), against measurements that we had marked beforehand as weak. For the barriers against measured ones, most of which are of diffusion in the bulk and were set beside the inner hop's, in 15 cases (C, H, N and O), rev-vdW-DF2 was off by a mean 0.24 eV (18% of their mean size), and by 34% in the changes between them, which missed our mark. The first figure is 17% in RPBE, 19% in BEEF-vdW and 19% in r²SCAN+rVV10."], "members": [{"member": "1.7 on each nm²", "rev-vdW-DF2": 3.28, "RPBE": 3.17, "BEEF-vdW": 3.07, "r²SCAN+rVV10": 3.32}, {"member": "10.4 on each nm²", "note": "The layer has rebuilt the face, with one of the film's atoms 1.4 Å off its clean site. The film's sites are counted from that form, and other such forms may be lower.", "rev-vdW-DF2": 2.08, "RPBE": 2.09, "BEEF-vdW": 1.94, "r²SCAN+rVV10": 2.03}], "agreement": {"margin": 0.05, "all methods": {"on_each_member's_sign": {"agree": 2, "disagree": 0}, "on_each_pair's_order": {"agree": 1, "disagree": 0}}, "RPBE against rev-vdW-DF2": {"on_each_member's_sign": {"agree": 2, "disagree": 0}, "on_each_pair's_order": {"agree": 1, "disagree": 0}, "mean_difference": -0.05, "mean_absolute_difference_as_percent_of_the_mean_size": 2.2, "mean_absolute_difference_in_changes_between_members_as_percent_of_their_mean_size": 10.0}, "BEEF-vdW against rev-vdW-DF2": {"on_each_member's_sign": {"agree": 2, "disagree": 0}, "on_each_pair's_order": {"agree": 1, "disagree": 0}, "mean_difference": -0.175, "mean_absolute_difference_as_percent_of_the_mean_size": 6.5, "mean_absolute_difference_in_changes_between_members_as_percent_of_their_mean_size": 5.8}, "r²SCAN+rVV10 against rev-vdW-DF2": {"on_each_member's_sign": {"agree": 2, "disagree": 0}, "on_each_pair's_order": {"agree": 1, "disagree": 0}, "mean_difference": -0.005, "mean_absolute_difference_as_percent_of_the_mean_size": 1.7, "mean_absolute_difference_in_changes_between_members_as_percent_of_their_mean_size": 7.5}}}]}